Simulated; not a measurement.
{"formula": "Ga2GeSe6", "space_group": "C2/c", "property": "spin–orbit splittings at the band edges", "method": {"name": "r²SCAN with spin–orbit coupling", "program": "dft", "known_error": "In our tests on 11 semiconductors with no atom heavier than tellurium, r²SCAN's split-off energies were typically 5% under the measured ones (in Carrier and Wei, arXiv:cond-mat/0403409), while its gaps are usually too narrow, and its spin splittings have had only one test against measurement (Sakano et al., arXiv:1205.3005)."}, "notes": ["The bands, and so the gap, were made self-consistent with spin–orbit coupling, with no atom moved.", "The crystal has an inversion, which with time reversal keeps every level twofold, so no band's spins are split.", "Coordinates of k are in the reciprocal axes of the conventional cell.", "The remaining notes are on the crystal's structure and ground state.", "The gap in r²SCAN+rVV10 is typically 20 to 30% too narrow, by our tests."], "caution": "The crystal's structure or ground state is in some doubt; see the notes after the results.", "values": {"r²SCAN_gap_without_the_coupling_eV": 1.73, "r²SCAN_gap_with_the_coupling_eV": 1.72, "valence_top_at": "near k = (0.17, 0, −0.17)", "conduction_bottom_at": "zone-boundary point k = (0.5, 0.5, −0.5)", "valence_spin_splitting_meV": 0, "valence_spin_splitting_coefficient_α_eV_Å": 0, "conduction_spin_splitting_meV": 0, "conduction_spin_splitting_coefficient_α_eV_Å": 0}, "structure": {"cell": {"a": 11.463, "b": 16.368, "c": 5.704, "beta": 108.71}, "sites": [["Ga", "8f", 0.2159, 0.1537, 0.4686], ["Ge", "4e", 0, 0.3415, 0.25], ["Se", "8f", 0.0753, 0.0806, 0.1472], ["Se", "8f", 0.117, 0.2673, 0.6209], ["Se", "8f", 0.1577, 0.4162, 0.1695]], "relaxed_in": "r²SCAN+rVV10", "starting_structure": "a calculated one from the Alexandria database"}, "ground_state": {"method": "r²SCAN+rVV10", "program": "dft", "energy_above_hull_meV_per_atom": 84, "magnetic_order": "none"}, "notes_on_the_results": {"notes": ["Without the coupling, neither edge is a threefold level that lies clear of the other bands, so no split-off energy is given.", "The remaining notes are on the crystal's structure and ground state.", "The crystal's relaxation moved far from the starting structure."]}, "run_times": {"this_property": ["r²SCAN single point (18 atoms, 24 k-points): 17 s on 4 vCPUs (AMD EPYC).", "r²SCAN single point (18 atoms, 72 k-points): 12 s on 16 vCPUs (AMD EPYC).", "r²SCAN single point with band energies, 3 runs (18 atoms, 24 k-points): from 14 s (bands at 47 k-points) to 20 s (bands at 71 k-points) on 16 vCPUs (AMD EPYC), summing to 48 s.", "r²SCAN+SOC single point with band energies (18 atoms, 24 k-points, with a search for the band edges over many further k-points): 51 s on 16 vCPUs (AMD EPYC).", "Together these used 31 vCPU-minutes."]}}